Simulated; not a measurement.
{"formula": "CuMg14NiO16", "space_group": "Pmmm", "property": "electric field gradients and quadrupole couplings", "method": {"name": "r²SCAN+U (U = 3 eV on Cu and 2.4 eV on Ni)", "program": "our DFT code", "known_error": "In our tests on 74 crystals, none a known magnet or with a U, 83 quadrupole couplings lay typically 10% from the measured ones, but small ones can be far off, and in four salts with nearly degenerate d orbitals Fe's Mössbauer splittings were mostly 1.6 to 3 times too large."}, "notes": ["The gradients are for atoms at rest. Vzz is the tensor's principal value of largest size. A coupling is the size of eQVzz/h, for the isotope's tabulated quadrupole moment Q (Stone, IAEA, INDC(NDS)-0833, 2021). A site's number counts its element's sites in the structure's order.", "The gradient at Ni is less sure than the known error says. In our repeats of gradients over 0.3 × 10²¹ V/m² that passed our other checks, our DFT code's and VASP's sizes differed by over a quarter at 17 of 48 sites of Ni and 12 of 44 of Ir, against 4% of all others.", "The gradients are those of the magnetic state, whose order, uneven filling of the orbitals or slight distortion can give a site a gradient or an asymmetry that the structure's symmetry forbids. Where it makes a site's atoms differ, the largest is given. An NQR line leaves out the hyperfine field of that order, which would split it.", "The remaining notes are on the crystal's structure and ground state.", "In our tests on ten oxides and oxychlorides of divalent Cu, the gap in r²SCAN with a U missed measured ones by 0.4 eV on average, and was from 1.0 too narrow to 0.4 too wide.", "r²SCAN+U can choose the wrong magnetic order, or give one to a crystal that really has none.", "Where Cu is beyond divalent, the gap and the moments can be false: r²SCAN with a U gave both to LaCuO₃, whose films are paramagnetic metals (Wang et al., arXiv:2504.07369, 2025)."], "caution": "Some of these results are doubtful; see the notes after them.", "values": {"sites": {"Cu": {"Vzz_1e21_V_per_m2": 23.3, "asymmetry": 0.64, "Vzz_axis": "along b (towards a neighbouring O)", "isotope": "63Cu", "quadrupole_coupling_size_MHz": 124, "highest_NQR_line_MHz": 66.1}, "Mg1": {"Vzz_1e21_V_per_m2": 0.99, "asymmetry": 0.23, "isotope": "25Mg", "quadrupole_coupling_size_MHz": 4.75, "highest_NQR_line_MHz": 1.41}, "Mg2": {"Vzz_1e21_V_per_m2": 0.67, "asymmetry": 0.87, "isotope": "25Mg", "quadrupole_coupling_size_MHz": 3.22, "highest_NQR_line_MHz": 0.871}, "Mg3": {"Vzz_1e21_V_per_m2": -0.29, "asymmetry": 0.29, "isotope": "25Mg", "quadrupole_coupling_size_MHz": 1.39, "highest_NQR_line_MHz": 0.41}, "Mg4": {"Vzz_1e21_V_per_m2": -0.33, "asymmetry": 0.91, "isotope": "25Mg", "quadrupole_coupling_size_MHz": 1.59, "highest_NQR_line_MHz": 0.426}, "Mg5": {"Vzz_1e21_V_per_m2": -0.38, "asymmetry": 0.93, "isotope": "25Mg", "quadrupole_coupling_size_MHz": 1.83, "highest_NQR_line_MHz": 0.489}, "Mg6": {"Vzz_1e21_V_per_m2": 0.27, "asymmetry": 0.9, "isotope": "25Mg", "quadrupole_coupling_size_MHz": 1.31, "highest_NQR_line_MHz": 0.352}, "Mg7": {"Vzz_1e21_V_per_m2": 0.39, "asymmetry": 0.79, "isotope": "25Mg", "quadrupole_coupling_size_MHz": 1.86, "highest_NQR_line_MHz": 0.508}, "Ni": {"Vzz_1e21_V_per_m2": -3.33, "asymmetry": 0.2, "isotope": "61Ni", "quadrupole_coupling_size_MHz": 13.0, "highest_NQR_line_MHz": 6.56}, "O1": {"Vzz_1e21_V_per_m2": 5.62, "asymmetry": 0.14, "isotope": "17O", "quadrupole_coupling_size_MHz": 3.48, "highest_NQR_line_MHz": 1.04}, "O2": {"Vzz_1e21_V_per_m2": 4.8, "asymmetry": 0.05, "isotope": "17O", "quadrupole_coupling_size_MHz": 2.97, "highest_NQR_line_MHz": 0.891}, "O3": {"Vzz_1e21_V_per_m2": -0.45, "asymmetry": 0.37, "isotope": "17O", "quadrupole_coupling_size_MHz": 0.281, "highest_NQR_line_MHz": 0.082}, "O4": {"Vzz_1e21_V_per_m2": 0.26, "asymmetry": 0.79, "isotope": "17O", "quadrupole_coupling_size_MHz": 0.158, "highest_NQR_line_MHz": 0.043}, "O5": {"Vzz_1e21_V_per_m2": 4.59, "asymmetry": 0.04, "isotope": "17O", "quadrupole_coupling_size_MHz": 2.84, "highest_NQR_line_MHz": 0.852}, "O6": {"Vzz_1e21_V_per_m2": 2.03, "asymmetry": 0.02, "isotope": "17O", "quadrupole_coupling_size_MHz": 1.26, "highest_NQR_line_MHz": 0.377}, "O7": {"Vzz_1e21_V_per_m2": 3.9, "asymmetry": 0.08, "isotope": "17O", "quadrupole_coupling_size_MHz": 2.41, "highest_NQR_line_MHz": 0.723}, "O8": {"Vzz_1e21_V_per_m2": 0.28, "asymmetry": 0.78, "isotope": "17O", "quadrupole_coupling_size_MHz": 0.176, "highest_NQR_line_MHz": 0.048}, "O9": {"Vzz_1e21_V_per_m2": -0.22, "asymmetry": 0.87, "isotope": "17O", "quadrupole_coupling_size_MHz": 0.136, "highest_NQR_line_MHz": 0.037}}}, "structure": {"cell": {"a": 4.205, "b": 8.348, "c": 8.471}, "sites": [["Cu", "1a", 0, 0, 0], ["Mg", "1e", 0, 0.5, 0], ["Mg", "1g", 0, 0.5, 0.5], ["Mg", "2o", 0.5, 0.2469, 0], ["Mg", "2p", 0.5, 0.2486, 0.5], ["Mg", "2s", 0.5, 0, 0.2517], ["Mg", "2t", 0.5, 0.5, 0.25], ["Mg", "4u", 0, 0.2471, 0.252], ["Ni", "1c", 0, 0, 0.5], ["O", "1b", 0.5, 0, 0], ["O", "1d", 0.5, 0, 0.5], ["O", "1f", 0.5, 0.5, 0], ["O", "1h", 0.5, 0.5, 0.5], ["O", "2m", 0, 0.2435, 0], ["O", "2n", 0, 0.2535, 0.5], ["O", "2q", 0, 0, 0.2589], ["O", "2r", 0, 0.5, 0.2474], ["O", "4v", 0.5, 0.2496, 0.2495]], "relaxed_in": "r²SCAN+U (U = 3 eV on Cu and 2.4 eV on Ni)", "starting_structure": "a calculated one from the Materials Project"}, "ground_state": {"method": "r²SCAN+U", "program": "our DFT code", "energy_above_hull_meV_per_atom": 12, "magnetic_order": "antiferromagnetic"}, "notes_on_the_results": {"notes": ["By Löwdin's projections, Cu's d orbitals hold 9.31 electrons, and dxy + dx²−y² − (dxz + dyz)/2 − dz² is +0.61, with z along the axis of Vzz. These counts move charge from anions to cations, so they compare only between sites with like neighbours, and to about 0.03 electron. A positive imbalance makes Vzz more positive, but uneven p orbitals, which aren't counted, often outweigh it.", "Where the asymmetry is near 1, Vzz's sign and axis say little.", "The remaining notes are on the crystal's structure and ground state.", "The electrons with a U may settle in several states, and this is the lowest that a search found in this cell."]}, "run_times": {"this_property": ["Our DFT code, r²SCAN+U single point with electric field gradients (64 atoms, 96 k-points, spin-polarised): 64 s on 16 vCPUs (AMD EPYC).", "Our DFT code, r²SCAN+U single point (64 atoms, 96 k-points, spin-polarised): 83 s on 16 vCPUs (AMD EPYC).", "Together these used 39 vCPU-minutes."]}}